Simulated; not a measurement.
{"formula": "Rb3ThU2O9", "space_group": "P3m1", "property": "effective masses", "method": {"name": "r²SCAN+U without spin–orbit coupling or phonons, as the bare bands' conductivity masses, averaged over each edge's carriers at 300 K", "program": "The DFT code and BoltzTraP2 26.3.1"}, "notes": ["A carrier's mass is the harmonic mean over directions.", "The distance to the next band is the least at one k-point, among the states within 0.1 eV of the edge.", "A density-of-states mass is that of one band with both spins which would hold as many carriers.", "The moments are held in their order, which a real crystal may have lost at 300 K. Another order, even of nearly the same energy, can halve or double a heavy mass.", "Values are capped at 50 mₑ. A heavier mass is only rough, and the interpolation's noise can make it far too light.", "These masses can depend strongly on the U, and with the same U two codes differed by a quarter in one of our tests. Real carriers in such a crystal may hop as small polarons, which are left out.", "In reality an actinide's 5f bands are much changed by spin–orbit coupling and by correlation, which are left out, so the figures for any edge that is made of them are only a rough guide.", "The remaining notes are on the crystal's structure and ground state.", "The ground state's moments on uranium are the spins alone, without the orbital moments that spin–orbit coupling brings. The real moments on uranium, and their order, may be quite different, or they may vanish.", "In our tests on UO₂, CeO₂ and CeF₃, the gap in r²SCAN+U was about 1 to 3 eV too narrow (against the measured gaps in Chen and Kaltsoyannis, J. Phys. Chem. C 126, 11426, 2022; Lukens et al., Chemical Science, 2023; and Itoh et al., Journal of Luminescence, 2009).", "With spin–orbit coupling a gap in r²SCAN+U is usually too narrow, so it needn't be nearer the real one than the gap without.", "r²SCAN+U can choose the wrong magnetic order, or give one to a crystal that really has none.", "With a U, an order of the f orbitals can distort a crystal far more than it really does."], "caution": "Some of these results are doubtful; see the notes after them.", "values": {"electron_mass_mₑ": "over 50", "electron_masses_by_direction_mₑ": {"in the ab plane": "over 50", "along c": "over 50"}, "electron_density_of_states_mass_mₑ": 26, "effective_density_of_conduction_states_at_300_K_per_cm3": 3.4e+21, "conduction_bottom_at": "A", "distance_to_the_next_conduction_band_of_its_spin_eV": 0.45, "distance_to_the_conduction_bottom_of_the_other_spin_eV": 0.03, "hole_mass_mₑ": "over 50", "hole_masses_by_direction_mₑ": {"in the ab plane": "over 50", "along c": "over 50"}, "hole_density_of_states_mass_mₑ": 23, "effective_density_of_valence_states_at_300_K_per_cm3": 2.8e+21, "valence_top_at": "K", "distance_to_the_next_valence_band_of_its_spin_eV": 0.93, "distance_to_the_valence_top_of_the_other_spin_eV": 0.88}, "structure": {"cell": {"a": 6.208, "c": 7.606}, "sites": [["Rb", "1a", 0, 0, 0], ["Rb", "1b", "1/3", "2/3", 0.332], ["Rb", "1c", "2/3", "1/3", 0.6653], ["Th", "1a", 0, 0, 0.4974], ["U", "1b", "1/3", "2/3", 0.8371], ["U", "1c", "2/3", "1/3", 0.1631], ["O", "3d", 0.1762, 0.8238, 0.6793], ["O", "3d", 0.4959, 0.5041, 0.9954], ["O", "3d", 0.8269, 0.1731, 0.3234]], "relaxed_in": "r²SCAN+U (U = 1 eV on uranium)", "starting_structure": "a calculated one from the Alexandria database"}, "ground_state": {"method": "r²SCAN+U", "program": "dft", "energy_above_hull_meV_per_atom": 48, "magnetic_order": "ferromagnetic", "kind_of_order_is_decided_in_this_method": false}, "notes_on_the_results": {"notes": ["Electrons, whose edge lies at A: 1800 mₑ in the ab plane and 190 along c, with a harmonic mean of 460. Their density-of-states mass, that of one band with both spins which would hold as many carriers as all their valleys do, is 26.2 mₑ. At the edge's own wavevector, the next band of its spin lies 0.49 eV higher. Among the states within 0.1 eV of the edge, that vertical distance falls to about 0.45 eV. The other spin's edge lies about 0.03 eV higher.", "Holes, whose edge lies at K: 2000 mₑ in the ab plane and 200 along c, with a harmonic mean of 500. Their density-of-states mass, that of one band with both spins which would hold as many carriers as all their valleys do, is 23.3 mₑ. At the edge's own wavevector, the next band of its spin lies 1.36 eV lower. Among the states within 0.1 eV of the edge, that vertical distance falls to about 0.93 eV. The other spin's edge lies about 0.88 eV lower.", "The gap of these bands, 1.42 eV, is well under HSE06's, 2.87, so their edges may be other states than the real ones, or have other shapes.", "The remaining notes are on the crystal's structure and ground state.", "The crystal's structure is within 0.1 Å of space group P-3m1.", "The crystal's relaxation began in space group P-3m1 with 15 atoms in the primitive cell, and didn't keep that symmetry.", "The magnetic order is undecided, since the lowest states are too close to rank with confidence."], "on_the_method": {"known_error": "We have no test on magnets or on bands as narrow as its electrons' and holes', whose masses depend strongly on the functional and the U, and whose real carriers often hop as small polarons."}}, "run_times": {"this_property": ["r²SCAN+U single point with band energies, 4 runs (15 atoms, 144 k-points, spin-polarised): from 34 s (bands at 40 k-points) to 1.9 min (bands at 320 k-points) on 16 vCPUs (Intel Xeon), summing to 5.0 min.", "BoltzTraP2, band interpolation and Boltzmann transport (15 atoms, 7 bands, 38 irreducible k-points): 6 s on 4 vCPUs (AMD EPYC).", "Together these used 80 vCPU-minutes."]}}